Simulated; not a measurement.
{"formula": "Nb2CAs", "space_group": "P6_3/mmc", "property": "relaxed structure and ground state", "method": {"name": "optB88-vdW", "program": "VASP 6.6.1", "in_general": "The crystal is relaxed with density functional theory in VASP, a plane-wave PAW code, using optB88-vdW, a nonlocal van der Waals functional, with spin. DFT starts from a learned potential's guess (PET-MAD or PET-OMat) where that lies near the starting structure, and from the starting structure too where the guess goes far. A few collinear magnetic orders are tried wherever a moment survives, and the relaxation keeps the starting symmetry unless such an order lowers it. All this is at 0 K, for perfectly ordered crystals, without zero-point energy, spin–orbit coupling or a Hubbard U. VASP gives the energies, forces and stresses, and our own optimiser moves the atoms and the cell, with the stress corrected for the finite cutoff."}, "values": {"volume_Å3_per_atom": 14.51, "density_g_per_cm3": 7.8, "formation_energy_eV_per_atom": -0.688, "band_gap_eV": 0.0, "magnetic_order": "none"}, "structure": {"cell": {"a": 3.347, "c": 11.965}, "sites": [["Nb", "4f", "1/3", "2/3", 0.5942], ["C", "2a", 0, 0, 0], ["As", "2c", "1/3", "2/3", 0.25]], "relaxed_in": "optB88-vdW", "starting_structure": "a calculated one from the Materials Project", "before_relaxation": {"space_group": "P6_3/mmc", "cell": {"a": 3.357, "c": 11.932}, "sites": [["Nb", "4f", "1/3", "2/3", 0.5947], ["C", "2a", 0, 0, 0], ["As", "2c", "1/3", "2/3", 0.25]]}}, "notes_on_the_results": {"notes": ["Relaxed Nb₂CAs: space group P6_3/mmc, 8 atoms in the primitive cell, 14.51 Å³ per atom, 7.80 g/cm³", "Neighbours: Nb has 3 C at 2.24 Å, 3 As at 2.69 Å and 9 Nb (3 at 2.97 and 6 at 3.35 Å) [NbC₃As₃ octahedron, angles 77 to 97°]. C has 6 Nb at 2.24 Å. As has 6 Nb at 2.69 Å.", "Formation energy: −0.688 eV per atom, from bcc Nb (space group Im-3m), graphite (space group P6_3/mmc) and grey As (space group R-3m).", "Magnetism: no moments. No lower state came from starting with parallel spins.", "Band gap (optB88-vdW): none, so it is a metal. The density of states at the Fermi level, averaged over about 0.1 eV, is 0.38 per eV per atom."]}, "run_times": {"this_calculation": ["VASP, optB88-vdW single point, 4 runs (8 atoms): from 29 s (300 k-points, spin-polarised, light settings) to 54 s (576 k-points) on 16 vCPUs, summing to 2.5 min.", "The learned potential PET-OMat, finite-difference Hessian to precondition DFT's relaxation, 2 runs (8 atoms): 10 to 14 s each on 4 vCPUs (AMD EPYC).", "VASP, optB88-vdW relaxation, 2 runs (8 atoms): 72 s (243 k-points, 4 steps) and 1.7 min (576 k-points, 3 steps) on 16 vCPUs (AMD EPYC).", "VASP, optB88-vdW single point with band energies (8 atoms, 576 k-points, bands at 108 k-points): 2.8 min on 16 vCPUs (AMD EPYC).", "Together these used 2.2 vCPU-hours."]}}